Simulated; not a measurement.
{"formula": "GeO2", "crystal": "rutile GeO2", "space_group": "P4_2/mnm", "property": "how much a point defect lowers the lattice thermal conductivity", "of": {"defect": "W on Ge's site", "site": "2a (0, 0, 0)", "charge": 1, "unpaired_electrons": 1, "guest's_distance_from_that_site_in_r²SCAN_Å": 0.0, "masses_amu": {"W": 183.8, "Ge": 72.6}, "1e20_per_cm3_as_percent_of_the_atoms": 0.094}, "series": ["Defects on Ge's site in rutile GeO2, at a charge of +1, as scatterers of heat", "W on Ge's site in rutile GeO2, at each charge, as a scatterer of heat", "W on Ge's site in different crystals, at a charge of +1, as a scatterer of heat"], "method": {"programs": "VASP 6.6.1 for the forces, phono3py 4.13 for three-phonon scattering and the Boltzmann equation, FourPhonon 1.3 for four-phonon scattering, and our own scripts for the sum over the three lowest branches, isotope scattering (by Tamura's formula), relaxations, force constants and T-matrix", "steps": ["The defect's spin and starting structure were taken from a separate search of ours in VASP, among several structures. By that search's energies in r²SCAN, set against HSE06's band edges, this is its stable charge for Fermi levels from 1.62 to 3.46 eV above the valence-band top, in a gap of 3.76 eV.", "It was relaxed in r²SCAN in supercells of 72 and 192 sites, and from r²SCAN's structure in HSE06 and in PBEsol in 72, each at that method's own lattice constants, in a uniform background charge, with its spin held. Its distances and stretching constants are given for the large supercell in r²SCAN, and for the small one in the other two. ", "In each of those, force constants were calculated for the guest and its first neighbours, and for any far-moved or spin-bearing atoms and their neighbours, by moves of ±0.02 Å, with symmetry used for equivalent atoms. In r²SCAN's small supercell that was done for the nearest 9 atoms, out to about the second neighbours, and every method takes the outer ones' part from there. HSE06 and PBEsol take the change from the small supercell to the large one from r²SCAN. Further out, to about 8 Å, the change in the force constants comes from the defect's strain and the pure crystal's third-order constants.", "Each phonon's rate of scattering is the T-matrix's, which holds to all orders for one defect in an endless crystal (after Mingo and others, 2010). It's averaged over the defect's orientations, multiplied by the concentration, and added to the phonon's other rates. A rate that is given for a frequency is a weighted mean over the phonons within about 12% of it, each scaled to it as the fourth power (or within about 20% and as the square, for the pure crystal's). So near a sharp resonance it can be far from the rate at that very frequency. Mass and bonds interfere, so their separate parts don't add up to the whole. A resonance here is a frequency at which one scattering channel's phase shift rises through an odd multiple of π/2, where that channel scatters as strongly as it can. It may be sharp or very broad, and is counted only if the shift goes on by at least 0.1π before it falls back. The shifts are found with the crystal's spectrum smoothed over about 0.2% of its highest frequency, so a resonance that needs a sharper feature of that spectrum, such as a flat band's edge, isn't counted. In 200 tests on coarser grids of frequencies and wavevectors, 96% gave the same result within 3%. In the others the lowest resonance moved by up to 60%, or was found on only one grid.", "The pure crystal was relaxed in each method, at 0 K and with no thermal expansion. HSE06's was relaxed in r²SCAN with the hybrid's change in the forces and stress added, as found in a supercell of 72 atoms.", "Its harmonic force constants come from moving each atom by ±0.02 Å, in r²SCAN in a supercell of 192 atoms. HSE06's and PBEsol's are those, plus the method's own difference from r²SCAN in 72 atoms. Each supercell has one k-point, away from Γ, and a cutoff of 420 eV. The host's Ge has its d shell in the PAW core. The dipoles' long-range part has VASP's Born charges in PBEsol, and the electronic permittivity in r²SCAN from our DFT code. It's multiplied by 1.07 in HSE06 and 0.89 in PBEsol, as fitted to their distant force constants.", "Its third- and fourth-order constants were fitted to the forces in small, randomly shaken supercells, in r²SCAN and in PBEsol. HSE06 has no fit of its own. It takes r²SCAN's, with the third order multiplied by 0.98, the ratio of the two methods' cubic forces in one shaken supercell.", "The conductivity is the lattice's alone, with three-phonon, four-phonon and natural isotope scattering, and is a mean over directions unless one is named. Relaxation times were summed over a mesh of 5,625 wavevectors, except in the three lowest branches, which our own script summed over 6,000 distinct ones that crowd towards Γ. There the three- and four-phonon rates are interpolated, with the three-phonon ones near Γ calculated on meshes two and four times as fine. For longer waves than were calculated, both are taken to fall as the square of the frequency. What the full solution of the Boltzmann equation adds to the relaxation times' result was taken from a mesh of 1,053 wavevectors, and the tunnelling between branches was added."], "known_error": "This method missed our pass mark against measurements at 300 K. For 11 impurities that give few free carriers, r²SCAN's added thermal resistivity is typically off by a factor of 1.6, either way, where the mark was 1.5. The worst three are off by 2.5 to 3, and the conductivity itself typically by 22%. Of 21 pairs of their samples that differ clearly, 15 are in the right order. A twelfth impurity gave no result. No oxide is in that check. It's much worse for dopants that give free carriers. For five in Si, 3C-SiC and GaN, the measured added resistivity is typically four times r²SCAN's, and can be far more, probably because the carriers' own scattering is left out. So these values aren't those of a crystal with that many free carriers. The change in the force constants is cut off beyond the nearest atoms, in every method alike. Against r²SCAN's own forces for a frozen sound wave, on ten dopants, that put the bonds' part of the scattering off by about 10% in the middle of the acoustic band, and by a typical factor of 1.5 (2.7 at worst) at the lowest frequencies tested, either way. Against published calculations of 12 defects, r²SCAN's added resistivity is within 40% for nine. For three shallow dopants it's about two to four times smaller than theirs, which we haven't explained."}, "results": {"r²SCAN": {"mean_conductivity_at_300_K_without_free_carriers_W_per_m_K": {"pure": 53.2, "1e17 per cm³": 53.2, "1e18 per cm³": 52.9, "1e19 per cm³": 50.7, "1e20 per cm³": 40.1, "1e21 per cm³": 20.5}, "defects_per_cm3_that_lower_it_by": {"a tenth": 2.6e+19, "half": 4.9e+20}, "with_1e20_defects_per_cm3": {"fall_at_300_K_percent": 25, "added_thermal_resistivity_at_300_K_m_K_per_kW": 6.2, "conductivity_at_300_K_with_part_of_the_scattering_W_per_m_K": {"the change of mass alone": 40.9, "the change of the bonds alone": 49.6}, "other_conductivities_W_per_m_K": {"across c, at 300 K": {"pure": 44.8, "with_defects": 33.6}, "along c, at 300 K": {"pure": 69.9, "with_defects": 53.0}, "at 200 K": {"pure": 94.8, "with_defects": 61.4}, "at 400 K": {"pure": 36.8, "with_defects": 29.9}, "at 600 K": {"pure": 22.9, "with_defects": 19.9}, "with boundaries that limit free paths to 20 nm, at 300 K": {"pure": 15.3, "with_defects": 13.4}, "with boundaries that limit free paths to 100 nm, at 300 K": {"pure": 28.5, "with_defects": 22.2}, "with boundaries that limit free paths to 1000 nm, at 300 K": {"pure": 43.2, "with_defects": 31.7}}, "below_which_half_of_the_heat_is_carried_by_relaxation_times_at_300_K": {"frequency_THz": {"pure": 4.1}, "free_path_nm": {"pure": 68}}, "mean_scattering_rates_of_phonons_at_300_K_per_ns": {"1.5 THz": {"by_the_defects": 0.63, "by_their_mass_alone": 0.46, "by_their_bonds_alone": 0.14, "in_the_pure_crystal": 12}, "2 THz": {"by_the_defects": 2.4, "by_their_mass_alone": 1.8, "by_their_bonds_alone": 0.36, "in_the_pure_crystal": 22}, "3 THz": {"by_the_defects": 35, "by_their_mass_alone": 22, "by_their_bonds_alone": 1.7, "in_the_pure_crystal": 47}, "4 THz": {"by_the_defects": 150, "by_their_mass_alone": 130, "by_their_bonds_alone": 12, "in_the_pure_crystal": 77}, "6 THz": {"by_the_defects": 56, "by_their_mass_alone": 46, "by_their_bonds_alone": 28, "in_the_pure_crystal": 200}, "8 THz": {"by_the_defects": 42, "by_their_mass_alone": 31, "by_their_bonds_alone": 22, "in_the_pure_crystal": 260}}}, "lowest_resonance": {"frequency_THz": 3.7}, "the_guest's_neighbours": [{"to": "2 O", "distance_Å": 1.93, "stretching_constant_eV_per_Å2": 10.1}, {"to": "4 O", "distance_Å": 1.95, "stretching_constant_eV_per_Å2": 12.4}], "Ge's_neighbours_in_the_pure_crystal": [{"to": "4 O", "distance_Å": 1.89, "stretching_constant_eV_per_Å2": 8.7}, {"to": "2 O", "distance_Å": 1.91, "stretching_constant_eV_per_Å2": 6.1}], "principal_stiffnesses_against_moving_that_atom_alone_eV_per_Å2": {"W": [32.4, 35.0, 54.3], "Ge in the pure crystal": [23.8, 25.5, 39.6]}}, "HSE06": {"mean_conductivity_at_300_K_without_free_carriers_W_per_m_K": {"pure": 51.7, "1e17 per cm³": 51.6, "1e18 per cm³": 51.4, "1e19 per cm³": 49.4, "1e20 per cm³": 39.4, "1e21 per cm³": 20.4}, "defects_per_cm3_that_lower_it_by": {"a tenth": 2.7e+19, "half": 5.2e+20}, "with_1e20_defects_per_cm3": {"fall_at_300_K_percent": 24, "added_thermal_resistivity_at_300_K_m_K_per_kW": 6.0, "conductivity_at_300_K_with_part_of_the_scattering_W_per_m_K": {"the change of mass alone": 40.0, "the change of the bonds alone": 48.2}, "other_conductivities_W_per_m_K": {"across c, at 300 K": {"pure": 43.1, "with_defects": 32.7}, "along c, at 300 K": {"pure": 68.7, "with_defects": 52.7}, "at 200 K": {"pure": 91.6, "with_defects": 60.2}, "at 400 K": {"pure": 35.8, "with_defects": 29.3}, "at 600 K": {"pure": 22.4, "with_defects": 19.6}, "with boundaries that limit free paths to 20 nm, at 300 K": {"pure": 15.3, "with_defects": 13.4}, "with boundaries that limit free paths to 100 nm, at 300 K": {"pure": 27.9, "with_defects": 22.0}, "with boundaries that limit free paths to 1000 nm, at 300 K": {"pure": 42.1, "with_defects": 31.4}}, "below_which_half_of_the_heat_is_carried_by_relaxation_times_at_300_K": {"frequency_THz": {"pure": 4.1}, "free_path_nm": {"pure": 66}}, "mean_scattering_rates_of_phonons_at_300_K_per_ns": {"1.5 THz": {"by_the_defects": 0.6, "by_their_mass_alone": 0.46, "by_their_bonds_alone": 0.13, "in_the_pure_crystal": 13}, "2 THz": {"by_the_defects": 2.3, "by_their_mass_alone": 1.8, "by_their_bonds_alone": 0.35, "in_the_pure_crystal": 22}, "3 THz": {"by_the_defects": 33, "by_their_mass_alone": 24, "by_their_bonds_alone": 1.7, "in_the_pure_crystal": 49}, "4 THz": {"by_the_defects": 150, "by_their_mass_alone": 130, "by_their_bonds_alone": 12, "in_the_pure_crystal": 82}, "6 THz": {"by_the_defects": 56, "by_their_mass_alone": 46, "by_their_bonds_alone": 29, "in_the_pure_crystal": 220}, "8 THz": {"by_the_defects": 41, "by_their_mass_alone": 31, "by_their_bonds_alone": 23, "in_the_pure_crystal": 270}}}, "lowest_resonance": {"frequency_THz": 3.8}, "the_guest's_neighbours": [{"to": "2 O", "distance_Å": 1.93, "stretching_constant_eV_per_Å2": 9.6}, {"to": "4 O", "distance_Å": 1.94, "stretching_constant_eV_per_Å2": 13.0}], "Ge's_neighbours_in_the_pure_crystal": [{"to": "4 O", "distance_Å": 1.88, "stretching_constant_eV_per_Å2": 8.5}, {"to": "2 O", "distance_Å": 1.91, "stretching_constant_eV_per_Å2": 5.4}], "principal_stiffnesses_against_moving_that_atom_alone_eV_per_Å2": {"W": [34.0, 35.5, 56.0], "Ge in the pure crystal": [23.2, 25.6, 39.7]}}, "PBEsol": {"mean_conductivity_at_300_K_without_free_carriers_W_per_m_K": {"pure": 44.9, "1e17 per cm³": 44.8, "1e18 per cm³": 44.7, "1e19 per cm³": 43.1, "1e20 per cm³": 34.4, "1e21 per cm³": 17.6}, "defects_per_cm3_that_lower_it_by": {"a tenth": 2.9e+19, "half": 5.2e+20}, "with_1e20_defects_per_cm3": {"fall_at_300_K_percent": 23, "added_thermal_resistivity_at_300_K_m_K_per_kW": 6.8, "conductivity_at_300_K_with_part_of_the_scattering_W_per_m_K": {"the change of mass alone": 35.0, "the change of the bonds alone": 41.9}, "other_conductivities_W_per_m_K": {"across c, at 300 K": {"pure": 37.7, "with_defects": 28.9}, "along c, at 300 K": {"pure": 59.1, "with_defects": 45.4}, "at 200 K": {"pure": 78.8, "with_defects": 52.4}, "at 400 K": {"pure": 31.2, "with_defects": 25.7}, "at 600 K": {"pure": 19.5, "with_defects": 17.1}, "with boundaries that limit free paths to 20 nm, at 300 K": {"pure": 13.9, "with_defects": 12.1}, "with boundaries that limit free paths to 100 nm, at 300 K": {"pure": 25.1, "with_defects": 19.8}, "with boundaries that limit free paths to 1000 nm, at 300 K": {"pure": 37.1, "with_defects": 27.8}}, "below_which_half_of_the_heat_is_carried_by_relaxation_times_at_300_K": {"frequency_THz": {"pure": 4.0}, "free_path_nm": {"pure": 59}}, "mean_scattering_rates_of_phonons_at_300_K_per_ns": {"1.5 THz": {"by_the_defects": 0.79, "by_their_mass_alone": 0.58, "by_their_bonds_alone": 0.16, "in_the_pure_crystal": 17}, "2 THz": {"by_the_defects": 3.1, "by_their_mass_alone": 2.4, "by_their_bonds_alone": 0.41, "in_the_pure_crystal": 29}, "3 THz": {"by_the_defects": 50, "by_their_mass_alone": 37, "by_their_bonds_alone": 2.1, "in_the_pure_crystal": 55}, "4 THz": {"by_the_defects": 120, "by_their_mass_alone": 120, "by_their_bonds_alone": 13, "in_the_pure_crystal": 94}, "6 THz": {"by_the_defects": 56, "by_their_mass_alone": 43, "by_their_bonds_alone": 23, "in_the_pure_crystal": 220}, "8 THz": {"by_the_defects": 36, "by_their_mass_alone": 28, "by_their_bonds_alone": 21, "in_the_pure_crystal": 240}}}, "lowest_resonance": {"frequency_THz": 3.6}, "the_guest's_neighbours": [{"to": "2 O", "distance_Å": 1.94, "stretching_constant_eV_per_Å2": 9.6}, {"to": "4 O", "distance_Å": 1.95, "stretching_constant_eV_per_Å2": 12.5}], "Ge's_neighbours_in_the_pure_crystal": [{"to": "4 O", "distance_Å": 1.9, "stretching_constant_eV_per_Å2": 8.0}, {"to": "2 O", "distance_Å": 1.93, "stretching_constant_eV_per_Å2": 5.4}], "principal_stiffnesses_against_moving_that_atom_alone_eV_per_Å2": {"W": [31.9, 34.3, 53.3], "Ge in the pure crystal": [21.4, 23.1, 36.2]}}}, "agreement": "At 300 K, 1e20 of these defects per cm³ lower the mean conductivity by 25% in r²SCAN, 24% in HSE06 and 23% in PBEsol. So the methods agree closely on the added resistivity, whose largest value is 1.12 times the smallest. Beside that of the Ge that it replaces, the guest's mean stiffness is 37% higher in r²SCAN, 42% higher in HSE06 and 48% higher in PBEsol. In every method the change of mass alone scatters more than that of the bonds. The lowest resonance is at 3.7 THz in r²SCAN, 3.8 THz in HSE06 and 3.6 THz in PBEsol.", "structure": {"host": {"cell_in_Å": {"r²SCAN": {"a": 4.421, "c": 2.888}, "HSE06": {"a": 4.417, "c": 2.879}, "PBEsol": {"a": 4.449, "c": 2.909}}, "sites_in_r²SCAN": [["Ge", "2a", 0.0, 0.0, 0.0], ["O", "4f", 0.3057, 0.3057, 0.0]], "starting_structure": "a measured one from the Crystallography Open Database"}, "the_guest's_place_in_r²SCAN_as_fractions_of_the_cell": [0.0, 0.0, 0.0], "nearby_atoms_in_r²SCAN_in_Å_from_the_guest_with_x_along_a_and_y_in_the_plane_of_a_and_b": [["W", 0.0, 0.0, 0.0], ["O", 1.37, 1.37, 0.0], ["O", -1.37, -1.37, 0.0], ["O", 0.87, -0.87, 1.52], ["O", -0.87, 0.87, 1.52], ["O", 0.87, -0.87, -1.52], ["O", -0.87, 0.87, -1.52], ["Ge", 0.0, 0.0, 2.97], ["Ge", 0.0, 0.0, -2.97]]}, "notes": {"on all the methods": ["These values are for this defect alone, spread at random, with no clusters or precipitates. The higher concentrations may be far more than the crystal can dissolve.", "A charged defect comes with free carriers or with other defects that balance its charge, and their own scattering is left out, as is any heat that carriers conduct. For a shallow dopant, the free carriers can scatter more than the dopant does.", "The charge's pull on the ions is included only within the supercell. In 16 tests in r²SCAN, carrying it on to 11 Å by Coulomb's law typically raised the added resistivity by about 10% (from −4 to +21%), so it's probably a little low here, unless other charges screen that pull. The rates at the lowest frequencies typically rose by half, and at most nearly threefold, while some others fell. In 56 more tests it moved the lowest resonance by over 10% in about a tenth, and at most by a factor of two.", "Scattering by the defect's spin, or by its hopping between equivalent distortions, is left out.", "Spin–orbit coupling is left out.", "In r²SCAN, the added resistivity at 1e20 per cm³ changes by 1.5% without the finest mesh of wavevectors, by relaxation times, and by 3.2% if the second neighbours' own force constants come from the strain alone.", "The pure crystal's own force constants and scattering rates were calculated once beforehand, in 280 core-hours, which the runs below leave out.", "VASP prints its BRMIX warning once in a charged cell's first, rough run, since that starts from neutral atoms' density. That one is harmless."]}, "run_times": ["r²SCAN relaxation in VASP (72 atoms): 334 s on 16 vCPUs (AMD EPYC).", "r²SCAN force constants in VASP (72 atoms): 2,709 s on 16 vCPUs (Intel Xeon).", "the change in the force constants, and the supercell's stability, 4 runs: 1 to 2 s each on 4 vCPUs (AMD EPYC, Intel Xeon).", "r²SCAN relaxation in VASP (192 atoms): 1,511 s on 32 vCPUs (Intel Xeon).", "r²SCAN force constants in VASP, 3 runs (192 atoms): 2,229 to 3,246 s each on 32 vCPUs (AMD EPYC, Intel Xeon).", "the T-matrix, and the Boltzmann equation in phono3py, 3 runs: 177 to 330 s each on 16 vCPUs (AMD EPYC, Intel Xeon).", "the scattering's phase shifts, for any resonances, 3 runs: 60 to 90 s each on 16 vCPUs (AMD EPYC).", "HSE06 relaxation in VASP (72 atoms): 1,341 s on 16 vCPUs (Intel Xeon).", "HSE06 single point, with the orbitals' phases, in VASP (72 atoms): 693 s on 16 vCPUs (AMD EPYC).", "HSE06 force constants in VASP, 3 runs (72 atoms): 2,133 to 6,616 s each on 16 vCPUs (AMD EPYC, Intel Xeon).", "PBEsol relaxation in VASP (72 atoms): 229 s on 16 vCPUs (Intel Xeon).", "PBEsol force constants in VASP (72 atoms): 584 s on 16 vCPUs (AMD EPYC)."]}